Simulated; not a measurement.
{"material": "Sr2Rh", "space_group": "Fm-3m (225)", "method": "Plane-wave PAW DFT in our DFT code, on a perfect, fully ordered crystal, which may really be disordered, or stable only at another pressure or temperature. The main method, r²SCAN, relaxed it at 0 K within its space group, and searched its primitive cell for a lower electronic or magnetic state. Its Fermi surface is in r²SCAN, PBEsol, LAK (the meta-GGA of Lebeda, Aschebrock and Kümmel), HSE06 and r²SCAN with spin–orbit coupling, all from that structure and any moments, with no further search. Spin–orbit coupling is left out unless it's named. The interpolated bands were cut into sheets at a row of energies, for a thermal mean at 295 K, and Chambers's formula was summed over the electrons' semiclassical orbits on them, without magnetic breakdown. Except in any section on phonons, the scattering isn't calculated. Every state is assumed to have either the same mean free path λ or the same relaxation time, whose size then cancels from the weak-field Hall coefficient.", "definitions": "The Hall tensor R is that of E = (R B) × J, and is negative for electrons. Its mean is a third of its trace. The Hall density is 1/|eR|, from that mean, and counts the carriers only for a single round pocket. ρλ is the resistivity times an equal path, and its mean is that of the mean conductivity. The Hall mobility is the size of the mean R over the mean resistivity, so in an anisotropic metal it mixes directions. It's left out where the anisotropy is extreme, or puts it above the mobility for every choice of axes. The ballistic conductance is per area of the named plane. x lies along a, y in the plane of a and b, and z at right angles to both.", "tests": "Our tests, as shares of a Hall tensor's largest component (or of 0.5e-10 m³/C, if that is more), for assumed scattering: in the main method, finer meshes and sheets moved about 4,000 metals' tensors at 0 K by a median 0.3%, about one in 100 by over 10%, and the worst by 56%. Our own sum over the triangles stands in for the orbits where the usual sheets failed, where ρλ differs over tenfold between directions, or where the tensors at 0 and 295 K lie very far apart. In PBEsol, VASP with BoltzTraP2 repeated 131 cells of up to 8 atoms within a median 2.5% for equal paths and 5% for equal times, though a tenth were over about 20% off, and the worst 73%. The finer settings moved the mean transverse magnetoresistance at 100 T nm by a median 0.3% of itself and up to 20%, where it's over 0.001%. HSE06's k-mesh is twice as coarse as the others', and neither it nor the phonons' meshes were tested.", "lab_check": "Our Hall coefficients missed their lab check, which was fixed beforehand for equal paths. In 15 nonmagnetic compounds at room temperature, two of them silicides and none an aluminide, the main method's differed from the measured ones by a median 59%, with one sign wrong, and 5 of 14 elements' signs were wrong too. For equal times the compounds' differed by 57%, with no sign wrong. With the phonons' own scattering they differed by 39%, with no sign wrong, in the 14 that gave a value. Most of the measurements are of films or were read off figures, and three doubtful ones were left out. Other studies of three of our worst misses, which we looked for only afterwards, differ from those used by up to tenfold and lie nearer to ours, so these figures may overstate our errors up to twofold.", "doubts": ["Some of these results are doubtful; see the notes after them."], "with_the_phonons'_scattering": {"method": "The linearised Boltzmann equation was solved at 295 K, at each functional's own 0 K lattice and without spin–orbit coupling, with harmonic phonons and their couplings from density-functional perturbation theory. It leaves out thermal expansion, anharmonicity, defects and all other scattering. The mean free path is ρλ over the resistivity, averaged over three axes.", "no_result": {"r²SCAN": "Its harmonic phonons have imaginary modes, of up to 3.9i meV, beside which the scattering has no converged value.", "PBEsol": "Its harmonic phonons have imaginary modes, of up to 3.6i meV, beside which the scattering has no converged value.", "RPBE": "Its harmonic phonons have imaginary modes, of up to 3.5i meV, beside which the scattering has no converged value."}}, "Hall_coefficient_at_295_K_for_assumed_scattering_1e-10_m3_C": {"r²SCAN": {"equal_mean_free_paths": -1.04, "equal_relaxation_times": -2.79}, "PBEsol": {"equal_mean_free_paths": -1.04, "equal_relaxation_times": -2.74}, "LAK": {"equal_mean_free_paths": -1.14, "equal_relaxation_times": -3.02}, "HSE06": {"equal_mean_free_paths": -0.82, "equal_relaxation_times": -2.4}, "r²SCAN with spin–orbit coupling": {"equal_mean_free_paths": -1.04, "equal_relaxation_times": -2.8}}, "its_mean_for_equal_paths": {"sign": "All 5 methods with a value have it negative, though they share that assumption.", "range_across_methods_1e-10_m3_C": 0.32, "as_percent_of_their_mean_size": 31.0}, "from_that_mean": {"r²SCAN": {"sign": "as of electrons", "Hall_density_1e22_per_cm3": 6.01, "Hall_density_per_atom": 1.94, "Hall_mobility_for_each_nm_of_path_cm2_V_s": 0.62}, "PBEsol": {"sign": "as of electrons", "Hall_density_1e22_per_cm3": 5.98, "Hall_density_per_atom": 1.93, "Hall_mobility_for_each_nm_of_path_cm2_V_s": 0.62}, "LAK": {"sign": "as of electrons", "Hall_density_1e22_per_cm3": 5.46, "Hall_density_per_atom": 1.76, "Hall_mobility_for_each_nm_of_path_cm2_V_s": 0.684}, "HSE06": {"sign": "as of electrons", "Hall_density_1e22_per_cm3": 7.61, "Hall_density_per_atom": 2.45, "Hall_mobility_for_each_nm_of_path_cm2_V_s": 0.485}, "r²SCAN with spin–orbit coupling": {"sign": "as of electrons", "Hall_density_1e22_per_cm3": 5.98, "Hall_density_per_atom": 1.93, "Hall_mobility_for_each_nm_of_path_cm2_V_s": 0.623}}, "by_band_in_r²SCAN_for_equal_paths": {"about": "The bands near the Fermi level, upwards in energy, but for those with next to no part. Two that a screw axis sticks together on a face of the zone count as one.", "bands": [{"percent_of_the_conductivity": 100.0, "part_of_the_mean_Hall_coefficient_1e-10_m3_C": -1.04}]}, "magnetoresistance": {"about": "The rise of the resistivity in a field, in % and to no finer than 0.001, for equal paths. It depends only on the field times the path. A mean is over fields and currents along x, y and z. These values have no lab check.", "transverse_mean": {"r²SCAN": {"100 T nm": 0.37, "1000 T nm": 23.0}, "PBEsol": {"100 T nm": 0.38, "1000 T nm": 24.0}, "LAK": {"100 T nm": 0.38, "1000 T nm": 23.0}, "HSE06": {"100 T nm": 0.38, "1000 T nm": 24.0}, "r²SCAN with spin–orbit coupling": {"100 T nm": 0.37, "1000 T nm": 23.0}}, "longitudinal_mean": {"r²SCAN": {"100 T nm": 0.62, "1000 T nm": 28.0}, "PBEsol": {"100 T nm": 0.65, "1000 T nm": 28.0}, "LAK": {"100 T nm": 0.62, "1000 T nm": 27.0}, "HSE06": {"100 T nm": 0.65, "1000 T nm": 27.0}, "r²SCAN with spin–orbit coupling": {"100 T nm": 0.63, "1000 T nm": 28.0}}}, "Fermi_surface": {"r²SCAN": {"rho_lambda_1e-16_ohm_m2": 16.8, "mean_speed_1e5_m_s": 3.66, "ballistic_conductance_1e15_S_m2": {"(001)": 0.413, "(110)": 0.449, "(111)": 0.47}}, "PBEsol": {"rho_lambda_1e-16_ohm_m2": 16.8, "mean_speed_1e5_m_s": 3.68, "ballistic_conductance_1e15_S_m2": {"(001)": 0.409, "(110)": 0.448, "(111)": 0.469}}, "LAK": {"rho_lambda_1e-16_ohm_m2": 16.7, "mean_speed_1e5_m_s": 3.59, "ballistic_conductance_1e15_S_m2": {"(001)": 0.416, "(110)": 0.45, "(111)": 0.47}}, "HSE06": {"rho_lambda_1e-16_ohm_m2": 16.9, "mean_speed_1e5_m_s": 4.44, "ballistic_conductance_1e15_S_m2": {"(001)": 0.409, "(110)": 0.443, "(111)": 0.467}}, "r²SCAN with spin–orbit coupling": {"rho_lambda_1e-16_ohm_m2": 16.8, "mean_speed_1e5_m_s": 3.64, "ballistic_conductance_1e15_S_m2": {"(001)": 0.413, "(110)": 0.449, "(111)": 0.47}}}, "at_0_K": {"Hall_coefficient_1e-10_m3_C": {"r²SCAN": {"equal_mean_free_paths": -0.839, "equal_relaxation_times": -2.77}}, "largest_change_of_a_component_with_finer_meshes_and_sheets_in_r²SCAN": {"equal_mean_free_paths": {"1e-10_m3_C": 0.002, "percent_of_the_largest_component": 0.2}, "equal_relaxation_times": {"1e-10_m3_C": 0.005, "percent_of_the_largest_component": 0.2}}}, "copper_calculated_likewise": {"Hall_coefficient_at_295_K_1e-10_m3_C": {"with_the_phonons'_scattering": {"r²SCAN": -0.399, "PBEsol": -0.389, "RPBE": -0.477}, "equal_mean_free_paths": {"r²SCAN": -0.357, "PBEsol": -0.358, "LAK": -0.35, "HSE06": -0.375}, "equal_relaxation_times": {"r²SCAN": -0.452, "PBEsol": -0.453, "LAK": -0.444, "HSE06": -0.472}}, "transverse_magnetoresistance_at_100_T_nm_percent": {"r²SCAN": 0.027, "PBEsol": 0.027, "LAK": 0.027, "HSE06": 0.028}}, "structure_in_r²SCAN": {"conventional_cell": {"lengths_A": [7.287, 7.287, 7.287], "angles_deg": [90.0, 90.0, 90.0]}, "primitive_vectors_A": [[0.0, 3.6435, 3.6435], [3.6435, 0.0, 3.6435], [3.6435, 3.6435, 0.0]], "fractional_sites": [["Sr", 0.25, 0.25, 0.25], ["Sr", 0.75, 0.75, 0.75], ["Rh", 0.0, 0.0, 0.0]]}, "notes_on_the_results": {"doubts": ["Its lattice has imaginary harmonic phonons at 295 K in r²SCAN, PBEsol and RPBE, of up to 3.9i meV. Whether the real crystal keeps this structure wasn't calculated. In RPBE the program warned that its phonons hadn't converged with their meshes."]}, "run_times": ["r²SCAN relaxation of the crystal, with a search for lower electronic states, in our DFT code (3 atoms): 50 s on 32 vCPUs (Intel Xeon).", "r²SCAN Fermi sheets at 295 K, with their orbits in a magnetic field, in our DFT code (3 atoms): 26 s on 16 vCPUs (AMD EPYC).", "r²SCAN Fermi sheets at 0 K, with their orbits in a magnetic field, in our DFT code, 2 runs (3 atoms): 9 to 21 s each on 16 vCPUs (Intel Xeon).", "PBEsol Fermi sheets at 295 K, with their orbits in a magnetic field, in our DFT code (3 atoms): 16 s on 16 vCPUs (AMD EPYC).", "LAK Fermi sheets at 295 K, with their orbits in a magnetic field, in our DFT code (3 atoms): 61 s on 16 vCPUs (Intel Xeon).", "HSE06 Fermi sheets at 295 K, with their orbits in a magnetic field, in our DFT code (3 atoms): 25 s on 16 vCPUs (AMD EPYC).", "r²SCAN with spin–orbit coupling Fermi sheets at 295 K, with their orbits in a magnetic field, in our DFT code (3 atoms): 72 s on 16 vCPUs (Intel Xeon).", "r²SCAN phonons and their Hall coefficient, in our DFT code (3 atoms): 134 s on 32 vCPUs (AMD EPYC).", "PBEsol relaxation of the crystal, with a search for lower electronic states, in our DFT code (3 atoms): 36 s on 32 vCPUs (Intel Xeon).", "PBEsol phonons and their Hall coefficient, in our DFT code (3 atoms): 391 s on 32 vCPUs (Intel Xeon).", "RPBE relaxation of the crystal, with a search for lower electronic states, in our DFT code (3 atoms): 29 s on 32 vCPUs (Intel Xeon).", "RPBE phonons and their Hall coefficient, in our DFT code (3 atoms): 525 s on 32 vCPUs (Intel Xeon)."]}